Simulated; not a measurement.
{"formula": "BaCa4Si3", "space_group": "P4/mmm", "property": "electric field gradients and quadrupole couplings", "method": {"name": "r²SCAN", "program": "dft", "known_error": "In our tests on 74 crystals, 83 quadrupole couplings of various elements lay typically 10% from the measured ones, and within 25% four times in five, though small ones can be far off."}, "notes": ["The gradients are for atoms at rest. Vzz is the tensor's principal value of largest size. A coupling is the size of eQVzz/h, for the isotope's tabulated quadrupole moment Q (Stone, IAEA, INDC(NDS)-0833, 2021). A site's number counts its element's sites in the structure's order."], "caution": "Some of these results are doubtful; see the notes after them.", "values": {"sites": {"Ba": {"Vzz_1e21_V_per_m2": 7.44, "asymmetry": 0.0, "Vzz_axis": "along c", "isotope": "137Ba", "quadrupole_coupling_size_MHz": 42.5, "highest_NQR_line_MHz": 21.2}, "Ca": {"Vzz_1e21_V_per_m2": -0.6, "asymmetry": 0.96, "isotope": "43Ca", "quadrupole_coupling_size_MHz": 0.588, "highest_NQR_line_MHz": 0.114}, "Si1": {"Vzz_1e21_V_per_m2": 1.31, "asymmetry": 0.0}, "Si2": {"Vzz_1e21_V_per_m2": 1.75, "asymmetry": 0.0}}}, "structure": {"cell": {"a": 5.022, "c": 9.575}, "sites": [["Ba", "1a", 0, 0, 0], ["Ca", "4i", 0, 0.5, 0.3144], ["Si", "1b", 0, 0, 0.5], ["Si", "2h", 0.5, 0.5, 0.1268]], "relaxed_in": "r²SCAN", "starting_structure": "a guess, made by putting other elements into another crystal's structure, and relaxing or resizing it with learned potentials"}, "ground_state": {"method": "r²SCAN", "program": "dft", "energy_above_hull_meV_per_atom": 87, "magnetic_order": "none"}, "notes_on_the_results": {"notes": ["At Ca, Si1 and Si2, a coarser mesh of k-points may change the gradient by up to a quarter, or by 0.04 × 10²¹ V/m² where it is small.", "Where the asymmetry is near 1, Vzz's sign and axis say little."]}, "run_times": {"this_property": ["r²SCAN single point with electric field gradients (8 atoms, 1,536 k-points): 7 s on 16 vCPUs (AMD EPYC).", "r²SCAN single point with electric field gradients (8 atoms, 810 k-points): 18 s on 4 vCPUs (AMD EPYC).", "Together these used 3.1 vCPU-minutes."]}}